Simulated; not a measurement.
{"formula": "Rb2Fe(SO4)2·6H2O", "space_group": "P2_1/c", "property": "a calculation that gave no result", "of": {"calculation": "Bader's analysis"}, "method": {"name": "Bader's analysis, for the crystal as relaxed in r²SCAN+U (U = 2.5 eV on Fe)", "program": "dft"}, "notes": ["The remaining notes are on the crystal's structure and ground state.", "In our tests on oxides, the gap in r²SCAN with a U missed measured ones by 0.5 eV on average, and was about as often too wide as too narrow.", "r²SCAN+U can choose the wrong magnetic order, or give one to a crystal that really has none."], "caution": "The crystal's structure or ground state is in some doubt; see the notes after the results.", "structure": {"cell": {"a": 6.276, "b": 12.413, "c": 9.172, "beta": 105.29}, "sites": [["Rb", "4e", 0.3458, 0.1507, 0.63], ["Fe", "2a", 0, 0, 0], ["H", "4e", 0.0135, 0.6891, 0.6529], ["H", "4e", 0.0786, 0.5996, 0.7778], ["H", "4e", 0.0952, 0.1282, 0.2485], ["H", "4e", 0.3233, 0.097, 0.2166], ["H", "4e", 0.3249, 0.6449, 0.5273], ["H", "4e", 0.3375, 0.5631, 0.3999], ["S", "4e", 0.2712, 0.6377, 0.097], ["O", "4e", 0.0164, 0.1142, 0.8242], ["O", "4e", 0.0576, 0.6749, 0.1208], ["O", "4e", 0.17, 0.1182, 0.1685], ["O", "4e", 0.2332, 0.5726, 0.9577], ["O", "4e", 0.2985, 0.5689, 0.4967], ["O", "4e", 0.3905, 0.57, 0.2271], ["O", "4e", 0.4118, 0.7322, 0.0877]], "relaxed_in": "r²SCAN+U (U = 2.5 eV on Fe)", "starting_structure": "a measured one from the Crystallography Open Database"}, "ground_state": {"method": "r²SCAN+U", "program": "dft", "energy_above_hull_meV_per_atom": 0, "magnetic_order": "ferromagnetic", "kind_of_order_is_decided_in_this_method": false}, "notes_on_the_results": {"notes": ["The DFT code has no result, since this run didn't finish.", "The remaining notes are on the crystal's structure and ground state.", "The magnetic order is undecided, since the lowest states are too close to rank with confidence."]}, "run_times": {"this_calculation": ["r²SCAN+U single point with Bader charges, stopped by an error, 3 runs (62 atoms, 63 k-points, spin-polarised): 4.2 to 8.3 min each on 16 vCPUs (AMD EPYC), summing to 18 min."]}}